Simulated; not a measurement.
{"formula": "SrMg2Sn", "space_group": "P4/nmm", "property": "orbital make-up of the electronic states", "method": {"name": "r²SCAN, with Löwdin's projections of the states", "program": "our DFT code", "known_error": "In our tests on 61 crystals, our DFT code and VASP agreed within 0.05 eV on a centre and 1 point on a share nine times in ten, but another choice of orbitals often changes a share by 10 to 60% of itself, and typically moves a centre by 0.1 eV, or by 0.3 for an early metal's d and 0.7 for a metal's p."}, "notes": ["Our DFT code projects the states on free atoms' orbitals, made orthogonal by Löwdin's method, and our own script averages over energy, so counts and shares are approximate.", "A shell's centre is the mean energy of the middle 80% of its filled states, over all its element's atoms, and its marks are the means around their 10% and 90% points. Its count includes its share of the bonds, so a formally empty shell has one too.", "Energies are from the Fermi level, and states are counted down to −17 eV. A shell may have gaps between its marks, so its centre is a mean and needn't be a level. Weight in a distant band can pull a mark far out, and the centre too.", "Densities of states are of both spins, and are converged to about 5%, except beside narrow peaks and in dips. Those at the Fermi level are averaged over about 0.1 eV, so beside a steep edge they take in its tail.", "The empty d shell of Sr is projected on for the shares, and not for the counts.", "The d shell of Sr is wide enough to take in part of the neighbours' states, so its weight at the Fermi level can be too high.", "These states are calculated without spin–orbit coupling, which would split Sn 5p."], "caution": "Some of these results are doubtful; see the notes after them.", "structure": {"origin_choice": 2, "cell": {"a": 4.642, "c": 11.067}, "sites": [["Sr", "2c", 0.25, 0.25, 0.2549], ["Mg", "2a", 0.75, 0.25, 0], ["Mg", "2c", 0.25, 0.25, 0.5657], ["Sn", "2c", 0.25, 0.25, 0.8368]], "relaxed_in": "r²SCAN", "starting_structure": "a calculated one from the Alexandria database"}, "values": {"filled_shells": {"Sn 5s": {"electrons_per_atom": 1.7, "centre_eV": -7.56, "lower_mark_eV": -8.4, "upper_mark_eV": -4.3}, "Sn 5p": {"electrons_per_atom": 4.5, "centre_eV": -2.17, "lower_mark_eV": -4.0, "upper_mark_eV": -0.8}}, "states_at_the_fermi_level_per_eV_per_atom": 0.2, "mean_states_per_eV_per_atom_in_ranges_from_the_fermi_level": {"−1.5 to 0 eV": 0.46, "−0.3 to 0 eV": 0.24, "0 to 0.3 eV": 0.16, "0 to 1.5 eV": 0.5}, "shares_at_the_fermi_level_percent": {"Sr 4d": 31, "Sn 5p": 19, "Sn 5s": 2, "the rest": 48}, "states_at_the_fermi_level_per_eV_per_atom_of_its_element": {"Sr 4d": 0.25, "Sn 5s": 0.012, "Sn 5p": 0.15}}, "ground_state": {"method": "r²SCAN", "program": "our DFT code", "energy_above_hull_meV_per_atom": 117, "magnetic_order": "none"}, "notes_on_the_results": {"notes": ["Within 1.5 eV of the Fermi level the density of states, per eV and atom and averaged over about 0.1 eV, is highest (0.85) at −1.40 eV. It stays above half of that from −1.88 to −0.83 eV, which reaches beyond those 1.5 eV. Within 1.5 eV of the Fermi level it is lowest (0.16) at +0.15 eV.", "The rest of the states lies in shells that aren't named, such as most elements' outer s, or in no orbital, as between the atoms. At the Fermi level it is so large that the named shells are a poor description. Most metals' empty p shells aren't projected on, so their neighbours' counts and shares take in part of that weight."]}, "run_times": {"this_property": ["Our DFT code, r²SCAN single point with density of states, 2 runs (8 atoms, 256 k-points, 1,176-point k-mesh for the density of states): 9 to 15 s each on 16 vCPUs (AMD EPYC).", "Of these, the runs added for the analysis of the shells (methods run: r²SCAN) used 4.0 vCPU-minutes.", "Of these, the runs added for the analysis of the Fermi level (methods run: r²SCAN) used 2.4 vCPU-minutes.", "A calculation may also rest on runs that weren't added for it."]}}